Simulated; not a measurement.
{"formula": "Rb2Tl2RhO6", "space_group": "C2/m", "property": "electric field gradients and quadrupole couplings", "method": {"name": "r²SCAN", "program": "dft", "known_error": "In our tests on 74 crystals, none a known magnet or with a U, 83 quadrupole couplings lay typically 10% from the measured ones, but small ones can be far off, and in four salts with nearly degenerate d orbitals Fe's Mössbauer splittings were mostly 1.6 to 3 times too large."}, "notes": ["The gradients are for atoms at rest. Vzz is the tensor's principal value of largest size. A coupling is the size of eQVzz/h, for the isotope's tabulated quadrupole moment Q (Stone, IAEA, INDC(NDS)-0833, 2021). A site's number counts its element's sites in the structure's order.", "Spin–orbit coupling is left out, which can move the gradients at and beside Tl. In our tests it moved some heavy elements' by next to nothing, and Bi's in Bi₂Se₃ by over half.", "We haven't compared a gradient at Tl with measurement, so the known error doesn't cover it.", "The gradients are those of the magnetic state, whose order, uneven filling of the orbitals or slight distortion can give a site a gradient or an asymmetry that the structure's symmetry forbids. Where it makes a site's atoms differ, the largest is given. An NQR line leaves out the hyperfine field of that order, which would split it.", "The remaining notes are on the crystal's structure and ground state.", "Without a U, r²SCAN can turn an insulating oxide or halide with moments into a metal.", "The magnetic orders were compared without spin–orbit coupling, which is strong on Rh, and can change which is lowest.", "r²SCAN can give a metal moments that are too large, or that the real one lacks, and can choose the wrong order."], "caution": "Some of these results are doubtful; see the notes after them.", "structure": {"cell": {"a": 5.83, "b": 9.904, "c": 6.724, "beta": 107.05}, "sites": [["Rb", "4g", 0, 0.1704, 0], ["Tl", "4h", 0, 0.3354, 0.5], ["Rh", "2c", 0, 0, 0.5], ["O", "4i", 0.2316, 0, 0.3321], ["O", "8j", 0.2022, 0.1466, 0.6681]], "relaxed_in": "r²SCAN", "starting_structure": "a calculated one from the Alexandria database"}, "values": {"sites": {"Rb": {"Vzz_1e21_V_per_m2": -10.0, "asymmetry": 0.14, "Vzz_axis": "at 44° to its shortest bond (to O)", "isotope": "87Rb", "quadrupole_coupling_size_MHz": 32.4, "highest_NQR_line_MHz": 16.2}, "Tl": {"Vzz_1e21_V_per_m2": 19.9, "asymmetry": 0.0}, "Rh": {"Vzz_1e21_V_per_m2": 6.52, "asymmetry": 0.3}, "O1": {"Vzz_1e21_V_per_m2": 5.55, "asymmetry": 0.43, "isotope": "17O", "quadrupole_coupling_size_MHz": 3.44, "highest_NQR_line_MHz": 0.997}, "O2": {"Vzz_1e21_V_per_m2": 5.15, "asymmetry": 0.53, "isotope": "17O", "quadrupole_coupling_size_MHz": 3.19, "highest_NQR_line_MHz": 0.911}}}, "ground_state": {"method": "r²SCAN", "program": "dft", "energy_above_hull_meV_per_atom": 3, "magnetic_order": "ferromagnetic", "kind_of_order_is_decided_in_this_method": false}, "notes_on_the_results": {"notes": ["At Tl, Rh, O1 and O2, a coarser mesh of k-points may change the gradient by up to a quarter, or by 0.04 × 10²¹ V/m² where it is small.", "The remaining notes are on the crystal's structure and ground state.", "The magnetic order is undecided, since the lowest states are too close to rank with confidence.", "The ground state's Fermi level lies about 0.4 eV below a gap of about 0.8 eV, with 1 hole between them for every 11 atoms."]}, "run_times": {"this_property": ["r²SCAN single point with electric field gradients, 2 runs (11 atoms, spin-polarised): 46 s (504 k-points) and 74 s (1,089 k-points) on 16 vCPUs (Intel Xeon)."]}}